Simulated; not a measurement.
{"formula": "U2O3Cl4", "space_group": "C2/m", "property": "refractive index and optical absorption", "method": {"name": "r²SCAN+rVV10 by independent particles, moved to HSE06's gap, without excitons, local fields, phonons or spin–orbit coupling", "program": "dft", "known_error": "We have no test on magnets, and in our tests on 54 other crystals with direct gaps over 1.2 eV, it missed the refractive index measured below the gap by 3% on average."}, "notes": ["Spin–orbit coupling, which is left out, splits a partly filled f shell, and may change the gap and this spectrum markedly.", "The onsets share the error of HSE06's gap. We have no test on such magnets, and in our tests on four magnetic dioxides of actinides HSE06 missed the measured gap by 0.3 eV on average.", "The remaining notes are on the crystal's structure and ground state.", "A partly filled 5f shell has several states in r²SCAN, and a calculation can end in one that is up to 0.1 eV per atom above the lowest, with another gap and another ranking of the magnetic orders.", "The ground state's moments on uranium are the spins alone, without the orbital moments that spin–orbit coupling brings. The real moments on uranium, and their order, may be quite different, or they may vanish.", "r²SCAN puts the filled 5f levels of uranium too high and the empty ones too low, so the real gap may be much wider than r²SCAN's, as it was by 1.5 to 2 eV in our tests of three dioxides.", "With spin–orbit coupling a gap in r²SCAN+rVV10 is usually too narrow, so it needn't be nearer the real one than the gap without.", "r²SCAN+rVV10 can choose the wrong magnetic order, or give one to a crystal that really has none."], "caution": "Some of these results are doubtful; see the notes after them.", "values": {"refractive_index_at_long_wavelengths": 1.95, "electronic_permittivity": 3.8, "refractive_index_at_589_nm": 2.0, "refractive_index_at_589_nm_by_polarisation": {"at 41° from c": 1.93, "along b": 1.99, "at 11° from a": 2.08}, "birefringence_at_long_wavelengths": 0.128, "birefringence_at_589_nm": 0.149, "abbe_number": 25, "onset_of_direct_absorption_at_1_per_μm_eV": 3.43, "onset_above_band_gap_eV": 0.05, "onset_of_direct_absorption_at_10_per_μm_eV": 4.64, "direct_absorption_at_589_nm_per_μm": 0, "efficiency_of_an_ideal_solar_cell_0.5_μm_thick_by_direct_absorption_percent": 1.2}, "structure": {"cell": {"a": 16.051, "b": 4.08, "c": 7.28, "beta": 119.79}, "sites": [["U", "4i", 0.0771, 0, 0.3245], ["O", "2a", 0, 0, 0], ["O", "4i", 0.4319, 0, 0.6822], ["Cl", "4i", 0.1021, 0, 0.7282], ["Cl", "4i", 0.2271, 0, 0.2823]], "relaxed_in": "r²SCAN+rVV10", "starting_structure": "a calculated one from the Alexandria database"}, "ground_state": {"method": "r²SCAN+rVV10", "program": "dft", "energy_above_hull_meV_per_atom": 42, "magnetic_order": "antiferromagnetic"}, "notes_on_the_results": {"notes": ["Every transition is moved up by 2.08 eV, which makes the least direct gap 3.39 eV, as in HSE06. That is also its band gap, to within 0.02 eV.", "The transition across r²SCAN+rVV10's least direct gap is forbidden or nearly so: its Kane energy 2|p|²/m is under 0.01 eV. No transition at that point up to 3.0 eV higher has a mean Kane energy of 1 eV.", "Some polarisation reaches 1 per μm at 3.39 eV, but from 4.16 to 4.55 eV none does, and only at 4.66 eV do they all. The first polarisation lies at 35° from a and the last at 16° from b, 57° apart. In between, the strongest absorption falls back to 0.31 per μm, at 4.54 eV.", "Up to 10 eV, the mean ε₂, smoothed by 0.1 eV, has peaks of 4.0 at 5.8 eV, 3.4 at 8.3 eV and 3.5 at 9.7 eV.", "The shift exceeds the gap that it corrects, so the strength of the absorption near the edge is uncertain. Where that absorption is strong, the index is uncertain too, even at long wavelengths. In a magnet one shift for all transitions is crude, and those within an ion's own shell, which colour many such crystals, are missing. Local fields would lower the index and the absorption most for light polarised perpendicular to its layers. In our tests on four layered semiconductors, that index less the one within the layers was 0.2 to 0.6 too high, so a large birefringence may be half the real one, and a small one many times too small or of the wrong sign. With uranium, spin–orbit coupling could lower the edge by anything from almost nothing to about 1.2 eV, and no value from this spectrum is corrected for that. If p, d or f levels of uranium form a band edge, spin–orbit coupling mixes them, which can brighten a weak or forbidden transition, though not one that parity forbids, and can shrink the spread between polarisations. r²SCAN+rVV10 misplaces the f levels of uranium, so the transitions from or to them are unreliable.", "A weaker band lies below the main absorption, and the onset at 1 per μm may be either's.", "The remaining notes are on the crystal's structure and ground state.", "The crystal's relaxation moved far from the starting structure.", "The crystal lies 42 meV per atom above another structure of this formula, one from our own calculations in space group C2/m too but with its atoms arranged differently."]}, "run_times": {"this_property": ["HSE06 single point with band energies, 2 runs (18 atoms, 18 k-points, bands at 7 k-points, spin-polarised): 5.8 to 10 min each on 16 vCPUs.", "PBEsol+U single point, 2 runs (18 atoms, 8 k-points, spin-polarised): 28 s each on 4 vCPUs (Intel Xeon).", "PBEsol+U search for the lowest filling of the orbitals (18 atoms, 8 k-points, spin-polarised, light settings): 81 s on 4 vCPUs (Intel Xeon).", "r²SCAN+rVV10 single point with independent-particle optics, 2 runs (18 atoms, 120 k-points, spin-polarised): 2.3 min (1 k-point for the optics, 75 empty bands) and 20 min (125 empty bands, k·p interpolation between the k-points) on 16 vCPUs.", "Together these used 10 vCPU-hours."]}}